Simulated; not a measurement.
{"material": "amorphous Ba₂Nb₂O₇ on GaN", "family": "amorphous insulators on GaN and silicon carbide", "design": {"channel": "GaN", "host": "Ba", "guest": "Nb", "share": 0.5, "nitrogen": 0}, "what": "one periodic stack of amorphous Ba₂Nb₂O₇ and GaN(0001), with two interfaces", "formula": "Ba18Ga120Nb18H18N120O72", "method": "Quenched from the melt with the learned potential PET-MAD, and partly relaxed in r²SCAN with the channel's inner planes held. The barriers use this stack's line-up, HSE06 edges for the channel, and dielectric-dependent PBE0 edges for the vibrating glass. The channel is two mirrored halves, whose backs are capped with hydrogen and face each other across a gap.", "check_against_measurements": {"summary": "Barriers for holes were compared with 18 photoemission values from three groups, mostly of simple oxides on GaN. A change of insulator within one group's values was 0.63 eV off, against 1.03 eV for predicting no change, but among the metal oxides alone it was hardly better than predicting no change. Barriers for electrons failed the same check (1.6 eV off, no better than no change), and oxynitrides, the interface's own dipole and the other properties are unchecked.", "properties": {"barrier for holes": {"bar": "missed, with an error in a change of 0.63 eV, where 0.5 was allowed and predicting no change gives 1.03", "least_change_taken_as_resolved": "0.65 eV"}}, "failed": {"barrier for electrons": "an error in a change of 1.63 eV, against a bar of 0.50 and 1.60 for predicting no change"}}, "known_limit": "Against 12 measured cases on GaN and SiC, ten of this method's conduction edges were within about 0.8 eV, as often high as low. MgO's was about 3 eV too low, and that of an oxide of Al and Ti 1.5 eV too high. So a change in the barrier for electrons between insulators was no better than predicting none.", "caveats": ["By our own rule, a cell is partly crystallised if its cations' strongest Bragg peak is over half a perfect crystal's. Glassy ones have 0.15 to 0.4 of it, and some lie between.", "The hybrid's gaps of these glasses can miss those of real films by about 2 eV either way. Silica's is 9.9 eV against a measured 8.9 (Afanas'ev and Stesmans, 2000), and MgO's barriers on GaN are 2.3 eV for holes and 0.1 for electrons, against a measured 1.2 and 2.8 (Supardan and colleagues, 2019)."], "quench_ps": 13.8, "partly_crystallised": false, "strongest_bragg_peak_of_the_cations": 0.231, "barriers_ev": {"electrons": 1.459, "holes": 1.38}, "r2scan_gap_at_one_k_point_ev": 2.248, "largest_force_left_ev_angstrom": 0.628, "structure_from_learned_potential": {"lattice_angstrom": [[9.567, 5.524, 0.0], [-9.567, 5.524, 0.0], [0.0, 0.0, 50.117]], "sites_fractional": [["Ga", 0.9964, 0.5001, 0.5591], ["Ga", 0.168, 0.8371, 0.5623], ["Ga", 0.0034, 0.0034, 0.5598], ["Ga", 0.1663, 0.337, 0.5595], ["Ga", 0.3313, 0.6672, 0.5601], ["Ga", 0.3388, 0.1699, 0.5587], ["Ga", 0.5006, 0.5018, 0.5604], ["Ga", 0.6645, 0.8334, 0.5584], ["Ga", 0.5003, 0.0023, 0.5596], ["Ga", 0.6679, 0.3368, 0.5588], ["Ga", 0.8307, 0.6663, 0.5608], ["Ga", 0.8337, 0.1729, 0.5585], ["N", 0.1647, 0.6695, 0.548], ["N", 0.3321, 0.9991, 0.547], ["N", 0.1693, 0.17, 0.5478], ["N", 0.3346, 0.5023, 0.5472], ["N", 0.4978, 0.8339, 0.5474], ["N", 0.5026, 0.3381, 0.5463], ["N", 0.6662, 0.6688, 0.5469], ["N", 0.8345, 0.0031, 0.5474], ["N", 0.6664, 0.1685, 0.5464], ["N", 0.8333, 0.503, 0.5464], ["N", 0.9999, 0.8344, 0.5486], ["N", 0.0002, 0.3352, 0.5461], ["Ga", 0.1664, 0.6675, 0.5086], ["Ga", 0.3327, 0.9992, 0.5082], ["Ga", 0.1672, 0.1673, 0.5082], ["Ga", 0.3341, 0.5005, 0.5082], ["Ga", 0.4993, 0.8333, 0.5081], ["Ga", 0.5006, 0.3344, 0.5078], ["Ga", 0.6666, 0.6663, 0.5081], ["Ga", 0.8337, 0.0005, 0.508], ["Ga", 0.6664, 0.1669, 0.5077], ["Ga", 0.8333, 0.5005, 0.5078], ["Ga", 0.0002, 0.8329, 0.5088], ["Ga", 0.0002, 0.3337, 0.5076], ["N", 0.0, 0.5, 0.4952], ["N", 0.1667, 0.8333, 0.4952], ["N", 0.0, 0.0, 0.4952], ["N", 0.1667, 0.3333, 0.4952], ["N", 0.3333, 0.6667, 0.4952], ["N", 0.3333, 0.1667, 0.4952], ["N", 0.5, 0.5, 0.4952], ["N", 0.6667, 0.8333, 0.4952], ["N", 0.5, 0.0, 0.4952], ["N", 0.6667, 0.3333, 0.4952], ["N", 0.8333, 0.6667, 0.4952], ["N", 0.8333, 0.1667, 0.4952], ["Ga", 0.0, 0.5, 0.4562], ["Ga", 0.1667, 0.8333, 0.4562], ["Ga", 0.0, 0.0, 0.4562], ["Ga", 0.1667, 0.3333, 0.4562], ["Ga", 0.3333, 0.6667, 0.4562], ["Ga", 0.3333, 0.1667, 0.4562], ["Ga", 0.5, 0.5, 0.4562], ["Ga", 0.6667, 0.8333, 0.4562], ["Ga", 0.5, 0.0, 0.4562], ["Ga", 0.6667, 0.3333, 0.4562], ["Ga", 0.8333, 0.6667, 0.4562], ["Ga", 0.8333, 0.1667, 0.4562], ["N", 0.1667, 0.6667, 0.4434], ["N", 0.3333, 1.0, 0.4434], ["N", 0.1667, 0.1667, 0.4434], ["N", 0.3333, 0.5, 0.4434], ["N", 0.5, 0.8333, 0.4434], ["N", 0.5, 0.3333, 0.4434], ["N", 0.6667, 0.6667, 0.4434], ["N", 0.8333, 1.0, 0.4434], ["N", 0.6667, 0.1667, 0.4434], ["N", 0.8333, 0.5, 0.4434], ["N", 0.0, 0.8333, 0.4434], ["N", 1.0, 0.3333, 0.4434], ["Ga", 0.1667, 0.6667, 0.4044], ["Ga", 0.3333, 1.0, 0.4044], ["Ga", 0.1667, 0.1667, 0.4044], ["Ga", 0.3333, 0.5, 0.4044], ["Ga", 0.5, 0.8333, 0.4044], ["Ga", 0.5, 0.3333, 0.4044], ["Ga", 0.6667, 0.6667, 0.4044], ["Ga", 0.8333, 1.0, 0.4044], ["Ga", 0.6667, 0.1667, 0.4044], ["Ga", 0.8333, 0.5, 0.4044], ["Ga", 0.0, 0.8333, 0.4044], ["Ga", 1.0, 0.3333, 0.4044], ["N", 0.0, 0.5, 0.3916], ["N", 0.1667, 0.8333, 0.3916], ["N", 0.0, 0.0, 0.3916], ["N", 0.1667, 0.3333, 0.3916], ["N", 0.3333, 0.6667, 0.3916], ["N", 0.3333, 0.1667, 0.3916], ["N", 0.5, 0.5, 0.3916], ["N", 0.6667, 0.8333, 0.3916], ["N", 0.5, 0.0, 0.3916], ["N", 0.6667, 0.3333, 0.3916], ["N", 0.8333, 0.6667, 0.3916], ["N", 0.8333, 0.1667, 0.3916], ["Ga", 0.0, 0.5, 0.3526], ["Ga", 0.1667, 0.8333, 0.3526], ["Ga", 0.0, 0.0, 0.3526], ["Ga", 0.1667, 0.3333, 0.3526], ["Ga", 0.3333, 0.6667, 0.3526], ["Ga", 0.3333, 0.1667, 0.3526], ["Ga", 0.5, 0.5, 0.3526], ["Ga", 0.6667, 0.8333, 0.3526], ["Ga", 0.5, 0.0, 0.3526], ["Ga", 0.6667, 0.3333, 0.3526], ["Ga", 0.8333, 0.6667, 0.3526], ["Ga", 0.8333, 0.1667, 0.3526], ["N", 0.1667, 0.6667, 0.3398], ["N", 0.3333, 1.0, 0.3398], ["N", 0.1667, 0.1667, 0.3398], ["N", 0.3333, 0.5, 0.3398], ["N", 0.5, 0.8333, 0.3398], ["N", 0.5, 0.3333, 0.3398], ["N", 0.6667, 0.6667, 0.3398], ["N", 0.8333, 1.0, 0.3398], ["N", 0.6667, 0.1667, 0.3398], ["N", 0.8333, 0.5, 0.3398], ["N", 0.0, 0.8333, 0.3398], ["N", 1.0, 0.3333, 0.3398], ["H", 0.3333, 1.0, 0.3194], ["H", 0.1667, 0.1667, 0.3194], ["H", 0.3333, 0.5, 0.3194], ["H", 0.5, 0.8333, 0.3194], ["H", 0.6667, 0.6667, 0.3194], ["H", 0.6667, 0.1667, 0.3194], ["H", 0.8333, 0.5, 0.3194], ["H", 0.0, 0.8333, 0.3194], ["H", 1.0, 0.3333, 0.3194], ["Ga", 0.0018, 0.4981, 0.9959], ["Ga", 0.1677, 0.838, 0.0063], ["Ga", 0.9946, 0.9995, 0.9997], ["Ga", 0.1806, 0.3346, 0.0013], ["Ga", 0.3404, 0.6736, 0.9987], ["Ga", 0.3338, 0.1894, 0.0003], ["Ga", 0.4803, 0.4841, 0.0028], ["Ga", 0.6641, 0.8335, 0.998], ["Ga", 0.5022, 0.0046, 0.9984], ["Ga", 0.6675, 0.3389, 0.9978], ["Ga", 0.8377, 0.6643, 0.9979], ["Ga", 0.8323, 0.165, 0.9994], ["N", 0.1694, 0.6698, 0.0111], ["N", 0.3345, 0.0119, 0.0103], ["N", 0.1592, 0.1603, 0.0141], ["N", 0.3304, 0.5092, 0.0149], ["N", 0.5019, 0.8392, 0.0126], ["N", 0.5046, 0.334, 0.015], ["N", 0.6599, 0.6596, 0.0097], ["N", 0.8287, 0.9958, 0.013], ["N", 0.6663, 0.1701, 0.0118], ["N", 0.8392, 0.5003, 0.0119], ["N", 0.9988, 0.8352, 0.013], ["N", 0.0062, 0.3328, 0.0109], ["Ga", 0.1666, 0.6641, 0.0515], ["Ga", 0.336, 0.0037, 0.0517], ["Ga", 0.1653, 0.1654, 0.0524], ["Ga", 0.3329, 0.5014, 0.053], ["Ga", 0.5008, 0.834, 0.0513], ["Ga", 0.5018, 0.3333, 0.0528], ["Ga", 0.6662, 0.6663, 0.0505], ["Ga", 0.8323, 0.9995, 0.0515], ["Ga", 0.6669, 0.1678, 0.0509], ["Ga", 0.8342, 0.4997, 0.0507], ["Ga", 0.9978, 0.8335, 0.0523], ["Ga", 0.0006, 0.3334, 0.0507], ["N", 0.0, 0.5, 0.0646], ["N", 0.1667, 0.8333, 0.0646], ["N", 0.0, 0.0, 0.0646], ["N", 0.1667, 0.3333, 0.0646], ["N", 0.3333, 0.6667, 0.0646], ["N", 0.3333, 0.1667, 0.0646], ["N", 0.5, 0.5, 0.0646], ["N", 0.6667, 0.8333, 0.0646], ["N", 0.5, 0.0, 0.0646], ["N", 0.6667, 0.3333, 0.0646], ["N", 0.8333, 0.6667, 0.0646], ["N", 0.8333, 0.1667, 0.0646], ["Ga", 0.0, 0.5, 0.1036], ["Ga", 0.1667, 0.8333, 0.1036], ["Ga", 0.0, 0.0, 0.1036], ["Ga", 0.1667, 0.3333, 0.1036], ["Ga", 0.3333, 0.6667, 0.1036], ["Ga", 0.3333, 0.1667, 0.1036], ["Ga", 0.5, 0.5, 0.1036], ["Ga", 0.6667, 0.8333, 0.1036], ["Ga", 0.5, 0.0, 0.1036], ["Ga", 0.6667, 0.3333, 0.1036], ["Ga", 0.8333, 0.6667, 0.1036], ["Ga", 0.8333, 0.1667, 0.1036], ["N", 0.1667, 0.6667, 0.1164], ["N", 0.3333, 1.0, 0.1164], ["N", 0.1667, 0.1667, 0.1164], ["N", 0.3333, 0.5, 0.1164], ["N", 0.5, 0.8333, 0.1164], ["N", 0.5, 0.3333, 0.1164], ["N", 0.6667, 0.6667, 0.1164], ["N", 0.8333, 1.0, 0.1164], ["N", 0.6667, 0.1667, 0.1164], ["N", 0.8333, 0.5, 0.1164], ["N", 0.0, 0.8333, 0.1164], ["N", 1.0, 0.3333, 0.1164], ["Ga", 0.1667, 0.6667, 0.1555], ["Ga", 0.3333, 1.0, 0.1555], ["Ga", 0.1667, 0.1667, 0.1555], ["Ga", 0.3333, 0.5, 0.1555], ["Ga", 0.5, 0.8333, 0.1555], ["Ga", 0.5, 0.3333, 0.1555], ["Ga", 0.6667, 0.6667, 0.1555], ["Ga", 0.8333, 1.0, 0.1555], ["Ga", 0.6667, 0.1667, 0.1555], ["Ga", 0.8333, 0.5, 0.1555], ["Ga", 0.0, 0.8333, 0.1555], ["Ga", 1.0, 0.3333, 0.1555], ["N", 0.0, 0.5, 0.1682], ["N", 0.1667, 0.8333, 0.1682], ["N", 0.0, 0.0, 0.1682], ["N", 0.1667, 0.3333, 0.1682], ["N", 0.3333, 0.6667, 0.1682], ["N", 0.3333, 0.1667, 0.1682], ["N", 0.5, 0.5, 0.1682], ["N", 0.6667, 0.8333, 0.1682], ["N", 0.5, 0.0, 0.1682], ["N", 0.6667, 0.3333, 0.1682], ["N", 0.8333, 0.6667, 0.1682], ["N", 0.8333, 0.1667, 0.1682], ["Ga", 0.0, 0.5, 0.2073], ["Ga", 0.1667, 0.8333, 0.2073], ["Ga", 0.0, 0.0, 0.2073], ["Ga", 0.1667, 0.3333, 0.2073], ["Ga", 0.3333, 0.6667, 0.2073], ["Ga", 0.3333, 0.1667, 0.2073], ["Ga", 0.5, 0.5, 0.2073], ["Ga", 0.6667, 0.8333, 0.2073], ["Ga", 0.5, 0.0, 0.2073], ["Ga", 0.6667, 0.3333, 0.2073], ["Ga", 0.8333, 0.6667, 0.2073], ["Ga", 0.8333, 0.1667, 0.2073], ["N", 0.1667, 0.6667, 0.2201], ["N", 0.3333, 1.0, 0.2201], ["N", 0.1667, 0.1667, 0.2201], ["N", 0.3333, 0.5, 0.2201], ["N", 0.5, 0.8333, 0.2201], ["N", 0.5, 0.3333, 0.2201], ["N", 0.6667, 0.6667, 0.2201], ["N", 0.8333, 1.0, 0.2201], ["N", 0.6667, 0.1667, 0.2201], ["N", 0.8333, 0.5, 0.2201], ["N", 0.0, 0.8333, 0.2201], ["N", 1.0, 0.3333, 0.2201], ["H", 0.3333, 1.0, 0.2404], ["H", 0.1667, 0.1667, 0.2404], ["H", 0.3333, 0.5, 0.2404], ["H", 0.5, 0.8333, 0.2404], ["H", 0.6667, 0.6667, 0.2404], ["H", 0.6667, 0.1667, 0.2404], ["H", 0.8333, 0.5, 0.2404], ["H", 0.0, 0.8333, 0.2404], ["H", 1.0, 0.3333, 0.2404], ["O", 0.6718, 0.1941, 0.6384], ["O", 0.5724, 0.3137, 0.8036], ["O", 0.0576, 0.8598, 0.6526], ["Nb", 0.1935, 0.8461, 0.6364], ["O", 0.9481, 0.2308, 0.8367], ["O", 0.3549, 0.0399, 0.641], ["O", 0.7209, 0.3431, 0.8628], ["O", 0.6674, 0.8468, 0.9607], ["O", 0.6752, 0.3323, 0.5958], ["O", 0.8104, 0.5997, 0.8378], ["Nb", 0.3957, 0.8777, 0.7048], ["Ba", 0.0809, 0.5472, 0.686], ["O", 0.6744, 0.8542, 0.5959], ["O", 0.1678, 0.8606, 0.7693], ["Nb", 0.0886, 0.6826, 0.7563], ["O", 0.9383, 0.2233, 0.782], ["Ba", 0.5298, 0.3082, 0.6902], ["Ba", 0.4987, 0.7599, 0.6404], ["O", 0.3743, 0.1809, 0.5945], ["O", 0.9695, 0.6271, 0.7243], ["O", 0.1748, 0.8568, 0.5993], ["O", 0.5135, 0.5051, 0.5971], ["Ba", 0.1178, 0.8772, 0.8212], ["O", 0.2856, 0.5422, 0.8706], ["Nb", 0.5029, 0.1604, 0.6177], ["Nb", 0.657, 0.5261, 0.6212], ["O", 0.4926, 0.3746, 0.8575], ["O", 0.527, 0.984, 0.7605], ["O", 0.0772, 0.6068, 0.8965], ["Nb", 0.8486, 0.0133, 0.9402], ["O", 0.448, 0.8198, 0.8649], ["O", 0.72, 0.5723, 0.7048], ["Ba", 0.8523, 0.8241, 0.6834], ["O", 0.7267, 0.9486, 0.7829], ["O", 0.4068, 0.9688, 0.8109], ["Nb", 0.168, 0.2395, 0.7128], ["O", 0.5543, 0.8652, 0.7016], ["O", 0.4928, 0.6622, 0.913], ["Nb", 0.434, 0.3278, 0.821], ["O", 0.1359, 0.6497, 0.8398], ["Ba", 0.8272, 0.012, 0.8746], ["O", 0.2628, 0.2402, 0.6823], ["Nb", 0.2156, 0.7159, 0.873], ["O", 0.8677, 0.6889, 0.9626], ["Nb", 0.7612, 0.5424, 0.7395], ["O", 0.6134, 0.6641, 0.8588], ["Ba", 0.1931, 0.4926, 0.9294], ["O", 0.9023, 0.6072, 0.7731], ["O", 0.6763, 0.0439, 0.8246], ["Nb", 0.8312, 0.0092, 0.6104], ["O", 0.4544, 0.7317, 0.7952], ["O", 0.9799, 0.4707, 0.5955], ["Ba", 0.6298, 0.5777, 0.9429], ["O", 0.3387, 0.7873, 0.9151], ["O", 0.9881, 0.3651, 0.6412], ["Nb", 0.4722, 0.6726, 0.8768], ["O", 0.8108, 0.9817, 0.6456], ["O", 0.2576, 0.7329, 0.7271], ["O", 0.5095, 0.0229, 0.5962], ["O", 0.8083, 0.4858, 0.6406], ["Ba", 0.3727, 0.5578, 0.7522], ["Ba", 0.0161, 0.7821, 0.9239], ["Ba", 0.4976, 0.0771, 0.8563], ["O", 0.1552, 0.4004, 0.7139], ["O", 0.47, 0.9651, 0.9621], ["O", 0.6487, 0.5996, 0.7565], ["O", 0.3123, 0.6552, 0.5969], ["O", 0.756, 0.5571, 0.9001], ["O", 0.919, 0.9644, 0.8212], ["O", 0.2754, 0.5033, 0.6444], ["Ba", 0.7801, 0.0946, 0.74], ["O", 0.332, 0.3413, 0.9772], ["Ba", 0.18, 0.4601, 0.8197], ["O", 0.5223, 0.336, 0.6371], ["Ba", 0.8389, 0.41, 0.8107], ["O", 0.4035, 0.4566, 0.8035], ["O", 0.2213, 0.8853, 0.871], ["Ba", 0.3965, 0.1224, 0.7633], ["O", 0.0172, 0.489, 0.9601], ["Nb", 0.5319, 0.922, 0.7947], ["O", 0.3126, 0.8206, 0.6706], ["O", 0.1614, 0.3586, 0.596], ["Ba", 0.7967, 0.3194, 0.9316], ["Ba", 0.6934, 0.71, 0.8036], ["O", 0.8319, 0.1705, 0.5967], ["O", 0.9902, 0.018, 0.9631], ["Nb", 0.833, 0.3534, 0.6236], ["Nb", 0.8662, 0.0935, 0.8097], ["O", 0.6447, 0.3577, 0.9628], ["O", 0.6746, 0.3512, 0.7394], ["O", 0.2802, 0.1563, 0.8179], ["O", 0.3791, 0.6705, 0.9629], ["O", 0.9899, 0.079, 0.7145], ["O", 0.8136, 0.1433, 0.9636], ["O", 0.2988, 0.2747, 0.7394], ["O", 0.9955, 0.0205, 0.5974], ["O", 0.1389, 0.5687, 0.7741], ["Nb", 0.6978, 0.4959, 0.8659], ["Nb", 0.1664, 0.5065, 0.6176], ["O", 0.1375, 0.6533, 0.6362], ["O", 0.6461, 0.9678, 0.9175], ["O", 0.4329, 0.0562, 0.7112], ["O", 0.8528, 0.8862, 0.9151], ["Nb", 0.4878, 0.8436, 0.9385], ["Ba", 0.238, 0.2343, 0.6319], ["O", 0.6572, 0.6474, 0.6458], ["O", 0.9303, 0.1632, 0.9161], ["O", 0.8007, 0.6394, 0.5967]]}, "structure_after_r2scan": {"lattice_angstrom": [[9.567, 5.524, 0.0], [-9.567, 5.524, 0.0], [0.0, 0.0, 50.117]], "sites_fractional": [["Ga", 0.9953, 0.4971, 0.5592], ["Ga", 0.1671, 0.834, 0.5626], ["Ga", 0.0019, 0.0008, 0.5602], ["Ga", 0.1654, 0.3344, 0.5595], ["Ga", 0.33, 0.6646, 0.5605], ["Ga", 0.3378, 0.1666, 0.5592], ["Ga", 0.4992, 0.4985, 0.5608], ["Ga", 0.6633, 0.8306, 0.5587], ["Ga", 0.4992, 0.9996, 0.5595], ["Ga", 0.6665, 0.3336, 0.5591], ["Ga", 0.8291, 0.6628, 0.5613], ["Ga", 0.8326, 0.17, 0.5587], ["N", 0.1637, 0.6667, 0.5481], ["N", 0.3308, 0.9962, 0.547], ["N", 0.1685, 0.1673, 0.5479], ["N", 0.3339, 0.5003, 0.5474], ["N", 0.4966, 0.8311, 0.5475], ["N", 0.5013, 0.3349, 0.5465], ["N", 0.665, 0.6659, 0.5472], ["N", 0.8333, 0.0005, 0.5474], ["N", 0.6656, 0.1662, 0.5464], ["N", 0.832, 0.5001, 0.5466], ["N", 0.9987, 0.8317, 0.5489], ["N", 0.9993, 0.3325, 0.5461], ["Ga", 0.1664, 0.6673, 0.5087], ["Ga", 0.3325, 0.9989, 0.5083], ["Ga", 0.1671, 0.167, 0.5084], ["Ga", 0.334, 0.5003, 0.5084], ["Ga", 0.4991, 0.8329, 0.5082], ["Ga", 0.5004, 0.334, 0.508], ["Ga", 0.6665, 0.666, 0.5083], ["Ga", 0.8336, 0.0003, 0.5082], ["Ga", 0.6664, 0.1668, 0.5078], ["Ga", 0.8332, 0.5002, 0.508], ["Ga", 1.0, 0.8326, 0.5091], ["Ga", 0.0001, 0.3334, 0.5077], ["N", 0.0, 0.5, 0.4952], ["N", 0.1667, 0.8333, 0.4952], ["N", 0.0, 0.0, 0.4952], ["N", 0.1667, 0.3333, 0.4952], ["N", 0.3333, 0.6667, 0.4952], ["N", 0.3333, 0.1667, 0.4952], ["N", 0.5, 0.5, 0.4952], ["N", 0.6667, 0.8333, 0.4952], ["N", 0.5, 0.0, 0.4952], ["N", 0.6667, 0.3333, 0.4952], ["N", 0.8333, 0.6667, 0.4952], ["N", 0.8333, 0.1667, 0.4952], ["Ga", 0.0, 0.5, 0.4562], ["Ga", 0.1667, 0.8333, 0.4562], ["Ga", 0.0, 0.0, 0.4562], ["Ga", 0.1667, 0.3333, 0.4562], ["Ga", 0.3333, 0.6667, 0.4562], ["Ga", 0.3333, 0.1667, 0.4562], ["Ga", 0.5, 0.5, 0.4562], ["Ga", 0.6667, 0.8333, 0.4562], ["Ga", 0.5, 0.0, 0.4562], ["Ga", 0.6667, 0.3333, 0.4562], ["Ga", 0.8333, 0.6667, 0.4562], ["Ga", 0.8333, 0.1667, 0.4562], ["N", 0.1667, 0.6667, 0.4434], ["N", 0.3333, 1.0, 0.4434], ["N", 0.1667, 0.1667, 0.4434], ["N", 0.3333, 0.5, 0.4434], ["N", 0.5, 0.8333, 0.4434], ["N", 0.5, 0.3333, 0.4434], ["N", 0.6667, 0.6667, 0.4434], ["N", 0.8333, 1.0, 0.4434], ["N", 0.6667, 0.1667, 0.4434], ["N", 0.8333, 0.5, 0.4434], ["N", 0.0, 0.8333, 0.4434], ["N", 1.0, 0.3333, 0.4434], ["Ga", 0.1667, 0.6667, 0.4044], ["Ga", 0.3333, 1.0, 0.4044], ["Ga", 0.1667, 0.1667, 0.4044], ["Ga", 0.3333, 0.5, 0.4044], ["Ga", 0.5, 0.8333, 0.4044], ["Ga", 0.5, 0.3333, 0.4044], ["Ga", 0.6667, 0.6667, 0.4044], ["Ga", 0.8333, 1.0, 0.4044], ["Ga", 0.6667, 0.1667, 0.4044], ["Ga", 0.8333, 0.5, 0.4044], ["Ga", 0.0, 0.8333, 0.4044], ["Ga", 1.0, 0.3333, 0.4044], ["N", 0.0, 0.5, 0.3916], ["N", 0.1667, 0.8333, 0.3916], ["N", 0.0, 0.0, 0.3916], ["N", 0.1667, 0.3333, 0.3916], ["N", 0.3333, 0.6667, 0.3916], ["N", 0.3333, 0.1667, 0.3916], ["N", 0.5, 0.5, 0.3916], ["N", 0.6667, 0.8333, 0.3916], ["N", 0.5, 0.0, 0.3916], ["N", 0.6667, 0.3333, 0.3916], ["N", 0.8333, 0.6667, 0.3916], ["N", 0.8333, 0.1667, 0.3916], ["Ga", 0.0, 0.5, 0.3526], ["Ga", 0.1667, 0.8333, 0.3526], ["Ga", 0.0, 0.0, 0.3526], ["Ga", 0.1667, 0.3333, 0.3526], ["Ga", 0.3333, 0.6667, 0.3526], ["Ga", 0.3333, 0.1667, 0.3526], ["Ga", 0.5, 0.5, 0.3526], ["Ga", 0.6667, 0.8333, 0.3526], ["Ga", 0.5, 0.0, 0.3526], ["Ga", 0.6667, 0.3333, 0.3526], ["Ga", 0.8333, 0.6667, 0.3526], ["Ga", 0.8333, 0.1667, 0.3526], ["N", 0.1667, 0.6667, 0.3398], ["N", 0.3333, 1.0, 0.3398], ["N", 0.1667, 0.1667, 0.3398], ["N", 0.3333, 0.5, 0.3398], ["N", 0.5, 0.8333, 0.3398], ["N", 0.5, 0.3333, 0.3398], ["N", 0.6667, 0.6667, 0.3398], ["N", 0.8333, 1.0, 0.3398], ["N", 0.6667, 0.1667, 0.3398], ["N", 0.8333, 0.5, 0.3398], ["N", 0.0, 0.8333, 0.3398], ["N", 1.0, 0.3333, 0.3398], ["H", 0.3333, 1.0, 0.3194], ["H", 0.1667, 0.1667, 0.3194], ["H", 0.3333, 0.5, 0.3194], ["H", 0.5, 0.8333, 0.3194], ["H", 0.6667, 0.6667, 0.3194], ["H", 0.6667, 0.1667, 0.3194], ["H", 0.8333, 0.5, 0.3194], ["H", 0.0, 0.8333, 0.3194], ["H", 1.0, 0.3333, 0.3194], ["Ga", 0.0023, 0.4968, 0.9967], ["Ga", 0.1663, 0.8369, 0.006], ["Ga", 0.9927, 0.9991, 0.9987], ["Ga", 0.1788, 0.3345, 0.0016], ["Ga", 0.3393, 0.673, 0.999], ["Ga", 0.3337, 0.1878, 0.0004], ["Ga", 0.4787, 0.4842, 0.0028], ["Ga", 0.6634, 0.8334, 0.9978], ["Ga", 0.5008, 0.0025, 0.9982], ["Ga", 0.666, 0.3361, 0.9979], ["Ga", 0.8365, 0.6631, 0.9978], ["Ga", 0.8314, 0.1648, 0.9996], ["N", 0.1691, 0.6699, 0.0116], ["N", 0.3337, 0.0107, 0.0104], ["N", 0.1588, 0.1595, 0.0136], ["N", 0.3291, 0.5083, 0.0153], ["N", 0.5015, 0.8386, 0.0128], ["N", 0.5032, 0.3339, 0.0149], ["N", 0.6593, 0.6594, 0.0098], ["N", 0.8285, 0.9957, 0.0129], ["N", 0.6646, 0.1681, 0.0119], ["N", 0.8383, 0.4991, 0.012], ["N", 0.9976, 0.835, 0.0125], ["N", 0.0047, 0.331, 0.0117], ["Ga", 0.1668, 0.6644, 0.0515], ["Ga", 0.3359, 0.0036, 0.0515], ["Ga", 0.165, 0.1651, 0.0522], ["Ga", 0.3326, 0.5013, 0.0531], ["Ga", 0.5009, 0.834, 0.0512], ["Ga", 0.5017, 0.3334, 0.0528], ["Ga", 0.666, 0.6663, 0.0504], ["Ga", 0.8323, 0.9995, 0.0513], ["Ga", 0.6665, 0.1673, 0.0508], ["Ga", 0.8339, 0.4994, 0.0506], ["Ga", 0.9976, 0.8337, 0.052], ["Ga", 0.0002, 0.3329, 0.0509], ["N", 0.0, 0.5, 0.0646], ["N", 0.1667, 0.8333, 0.0646], ["N", 0.0, 0.0, 0.0646], ["N", 0.1667, 0.3333, 0.0646], ["N", 0.3333, 0.6667, 0.0646], ["N", 0.3333, 0.1667, 0.0646], ["N", 0.5, 0.5, 0.0646], ["N", 0.6667, 0.8333, 0.0646], ["N", 0.5, 0.0, 0.0646], ["N", 0.6667, 0.3333, 0.0646], ["N", 0.8333, 0.6667, 0.0646], ["N", 0.8333, 0.1667, 0.0646], ["Ga", 0.0, 0.5, 0.1036], ["Ga", 0.1667, 0.8333, 0.1036], ["Ga", 0.0, 0.0, 0.1036], ["Ga", 0.1667, 0.3333, 0.1036], ["Ga", 0.3333, 0.6667, 0.1036], ["Ga", 0.3333, 0.1667, 0.1036], ["Ga", 0.5, 0.5, 0.1036], ["Ga", 0.6667, 0.8333, 0.1036], ["Ga", 0.5, 0.0, 0.1036], ["Ga", 0.6667, 0.3333, 0.1036], ["Ga", 0.8333, 0.6667, 0.1036], ["Ga", 0.8333, 0.1667, 0.1036], ["N", 0.1667, 0.6667, 0.1164], ["N", 0.3333, 1.0, 0.1164], ["N", 0.1667, 0.1667, 0.1164], ["N", 0.3333, 0.5, 0.1164], ["N", 0.5, 0.8333, 0.1164], ["N", 0.5, 0.3333, 0.1164], ["N", 0.6667, 0.6667, 0.1164], ["N", 0.8333, 1.0, 0.1164], ["N", 0.6667, 0.1667, 0.1164], ["N", 0.8333, 0.5, 0.1164], ["N", 0.0, 0.8333, 0.1164], ["N", 1.0, 0.3333, 0.1164], ["Ga", 0.1667, 0.6667, 0.1555], ["Ga", 0.3333, 1.0, 0.1555], ["Ga", 0.1667, 0.1667, 0.1555], ["Ga", 0.3333, 0.5, 0.1555], ["Ga", 0.5, 0.8333, 0.1555], ["Ga", 0.5, 0.3333, 0.1555], ["Ga", 0.6667, 0.6667, 0.1555], ["Ga", 0.8333, 1.0, 0.1555], ["Ga", 0.6667, 0.1667, 0.1555], ["Ga", 0.8333, 0.5, 0.1555], ["Ga", 0.0, 0.8333, 0.1555], ["Ga", 1.0, 0.3333, 0.1555], ["N", 0.0, 0.5, 0.1682], ["N", 0.1667, 0.8333, 0.1682], ["N", 0.0, 0.0, 0.1682], ["N", 0.1667, 0.3333, 0.1682], ["N", 0.3333, 0.6667, 0.1682], ["N", 0.3333, 0.1667, 0.1682], ["N", 0.5, 0.5, 0.1682], ["N", 0.6667, 0.8333, 0.1682], ["N", 0.5, 0.0, 0.1682], ["N", 0.6667, 0.3333, 0.1682], ["N", 0.8333, 0.6667, 0.1682], ["N", 0.8333, 0.1667, 0.1682], ["Ga", 0.0, 0.5, 0.2073], ["Ga", 0.1667, 0.8333, 0.2073], ["Ga", 0.0, 0.0, 0.2073], ["Ga", 0.1667, 0.3333, 0.2073], ["Ga", 0.3333, 0.6667, 0.2073], ["Ga", 0.3333, 0.1667, 0.2073], ["Ga", 0.5, 0.5, 0.2073], ["Ga", 0.6667, 0.8333, 0.2073], ["Ga", 0.5, 0.0, 0.2073], ["Ga", 0.6667, 0.3333, 0.2073], ["Ga", 0.8333, 0.6667, 0.2073], ["Ga", 0.8333, 0.1667, 0.2073], ["N", 0.1667, 0.6667, 0.2201], ["N", 0.3333, 1.0, 0.2201], ["N", 0.1667, 0.1667, 0.2201], ["N", 0.3333, 0.5, 0.2201], ["N", 0.5, 0.8333, 0.2201], ["N", 0.5, 0.3333, 0.2201], ["N", 0.6667, 0.6667, 0.2201], ["N", 0.8333, 1.0, 0.2201], ["N", 0.6667, 0.1667, 0.2201], ["N", 0.8333, 0.5, 0.2201], ["N", 0.0, 0.8333, 0.2201], ["N", 1.0, 0.3333, 0.2201], ["H", 0.3333, 1.0, 0.2404], ["H", 0.1667, 0.1667, 0.2404], ["H", 0.3333, 0.5, 0.2404], ["H", 0.5, 0.8333, 0.2404], ["H", 0.6667, 0.6667, 0.2404], ["H", 0.6667, 0.1667, 0.2404], ["H", 0.8333, 0.5, 0.2404], ["H", 0.0, 0.8333, 0.2404], ["H", 1.0, 0.3333, 0.2404], ["O", 0.6687, 0.1852, 0.6384], ["O", 0.5359, 0.2626, 0.8055], ["O", 0.0541, 0.8492, 0.6523], ["Nb", 0.1883, 0.832, 0.6368], ["O", 0.9348, 0.2178, 0.8304], ["O", 0.3563, 0.0245, 0.6418], ["O", 0.6978, 0.304, 0.8686], ["O", 0.6655, 0.8462, 0.9609], ["O", 0.6707, 0.326, 0.596], ["O", 0.7777, 0.5496, 0.8389], ["Nb", 0.3731, 0.8444, 0.7064], ["Ba", 0.0675, 0.5158, 0.6865], ["O", 0.6717, 0.8479, 0.5962], ["O", 0.1331, 0.8148, 0.7706], ["Nb", 0.0625, 0.6398, 0.7566], ["O", 0.928, 0.157, 0.7751], ["Ba", 0.5043, 0.2699, 0.6915], ["Ba", 0.5003, 0.7525, 0.6424], ["O", 0.3682, 0.1695, 0.595], ["O", 0.944, 0.5884, 0.7244], ["O", 0.1731, 0.8472, 0.5996], ["O", 0.5068, 0.4932, 0.5974], ["Ba", 0.0911, 0.8378, 0.8223], ["O", 0.2849, 0.568, 0.8747], ["Nb", 0.4982, 0.1496, 0.6183], ["Nb", 0.6511, 0.5121, 0.6211], ["O", 0.4652, 0.3209, 0.859], ["O", 0.4928, 0.9293, 0.7595], ["O", 0.0493, 0.5837, 0.9027], ["Nb", 0.8465, 0.0243, 0.939], ["O", 0.5287, 0.8488, 0.864], ["O", 0.6932, 0.5314, 0.7056], ["Ba", 0.8463, 0.7793, 0.6839], ["O", 0.6992, 0.8992, 0.7838], ["O", 0.3808, 0.9263, 0.8112], ["Nb", 0.1401, 0.1898, 0.7122], ["O", 0.5351, 0.8386, 0.7018], ["O", 0.5101, 0.6726, 0.9156], ["Nb", 0.4007, 0.282, 0.8227], ["O", 0.1194, 0.6349, 0.8451], ["Ba", 0.8174, 0.0392, 0.8728], ["O", 0.24, 0.1994, 0.6819], ["Nb", 0.1881, 0.6883, 0.8794], ["O", 0.8617, 0.6817, 0.9624], ["Nb", 0.7338, 0.5008, 0.7404], ["O", 0.5758, 0.6018, 0.8626], ["Ba", 0.1962, 0.4756, 0.932], ["O", 0.8756, 0.553, 0.7732], ["O", 0.6659, 0.0501, 0.8171], ["Nb", 0.8266, 0.0033, 0.6109], ["O", 0.4325, 0.6957, 0.7993], ["O", 0.977, 0.4638, 0.5954], ["Ba", 0.6202, 0.561, 0.9438], ["O", 0.3485, 0.7783, 0.9123], ["O", 0.9827, 0.3506, 0.6407], ["Nb", 0.4821, 0.6797, 0.8792], ["O", 0.8009, 0.9727, 0.6458], ["O", 0.2316, 0.6935, 0.7271], ["O", 0.5081, 0.0166, 0.5959], ["O", 0.8046, 0.4764, 0.6404], ["Ba", 0.3378, 0.5011, 0.7533], ["Ba", 0.9986, 0.795, 0.9226], ["Ba", 0.4742, 0.0505, 0.8555], ["O", 0.1218, 0.3473, 0.713], ["O", 0.4633, 0.9554, 0.9623], ["O", 0.6275, 0.5638, 0.7581], ["O", 0.3094, 0.6494, 0.5973], ["O", 0.7371, 0.5319, 0.9013], ["O", 0.8934, 0.9351, 0.823], ["O", 0.27, 0.4951, 0.6449], ["Ba", 0.7501, 0.0215, 0.7374], ["O", 0.3323, 0.3452, 0.9766], ["Ba", 0.184, 0.4709, 0.8216], ["O", 0.5159, 0.3225, 0.6375], ["Ba", 0.8013, 0.3542, 0.8109], ["O", 0.3756, 0.4145, 0.8051], ["O", 0.2063, 0.8648, 0.8768], ["Ba", 0.3699, 0.081, 0.7639], ["O", 0.0256, 0.4845, 0.9617], ["Nb", 0.51, 0.8866, 0.7945], ["O", 0.2952, 0.7972, 0.6717], ["O", 0.1592, 0.3522, 0.596], ["Ba", 0.8071, 0.339, 0.9299], ["Ba", 0.6639, 0.6683, 0.8055], ["O", 0.8276, 0.1652, 0.5966], ["O", 0.9834, 0.0131, 0.962], ["Nb", 0.8298, 0.3443, 0.6232], ["Nb", 0.8505, 0.0613, 0.806], ["O", 0.6405, 0.3494, 0.963], ["O", 0.6362, 0.31, 0.7407], ["O", 0.2477, 0.1099, 0.8204], ["O", 0.3783, 0.6689, 0.9633], ["O", 0.967, 0.0219, 0.7131], ["O", 0.8143, 0.1473, 0.9638], ["O", 0.2708, 0.2296, 0.739], ["O", 0.9917, 0.0156, 0.5977], ["O", 0.1225, 0.5326, 0.7745], ["Nb", 0.6689, 0.4559, 0.868], ["Nb", 0.1634, 0.4994, 0.6176], ["O", 0.1251, 0.6375, 0.6364], ["O", 0.6506, 0.9802, 0.92], ["O", 0.4019, 0.0189, 0.7129], ["O", 0.8496, 0.9018, 0.9123], ["Nb", 0.4915, 0.84, 0.9387], ["Ba", 0.2335, 0.2263, 0.6318], ["O", 0.6496, 0.6309, 0.6461], ["O", 0.9398, 0.1809, 0.9166], ["O", 0.7948, 0.6303, 0.5969]]}, "definitions": "The barrier for holes is the channel's valence edge less the insulator's, and that for electrons is the insulator's conduction edge less the channel's. By our own rule, the glass's valence edge passes over one filled level for every 20 anions, which in oxides usually puts it 0.2 to 0.7 eV under the highest, and with nitrogen can put it further. Its conduction edge passes over up to as many empty levels that are spread over fewer than ten atoms.", "run_times": ["r²SCAN and HSE06 on the channel's crystal (4 atoms): 11 s on 16 vCPUs (Intel Xeon).", "melt, quench and vibrations of the glass with PET-MAD, 6 runs (99 atoms): 798 to 854 s each on 4 vCPUs (Intel Xeon).", "r²SCAN relaxation of the glass in the DFT code, 6 runs (99 atoms): 223 to 565 s each on 16 vCPUs (AMD EPYC, Intel Xeon).", "levels of the glass in the DFT code, once with HSE06 and twice with dielectric-dependent PBE0, 6 runs (99 atoms): 381 to 558 s each on 16 vCPUs (AMD EPYC, Intel Xeon).", "melt and quench of the insulator on the channel with PET-MAD, 10 runs (276 atoms): 1,013 to 7,109 s each on 16 vCPUs (AMD EPYC).", "r²SCAN relaxation of the stack in the DFT code, 10 runs (366 atoms): 547 to 914 s each on 16 vCPUs (AMD EPYC)."]}